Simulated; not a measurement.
{"formula": "GaCrAsO6", "space_group": "P4_2nm", "property": "electronic permittivity and Born charges", "method": {"name": "HSE06 perturbation theory, with the ions held, on the structure from r²SCAN+U (U = 1 eV on Cr), in its magnetic order", "program": "dft", "known_error": "In our tests of HSE06 on 15 magnetic insulators, beside four in which it gave no value or didn't finish, the electronic permittivity was typically 6% from the measured one, and no crystal's mean error was much over 10%, except in two compounds of Eu, whose values were 20 and 51% too high."}, "notes": ["The indices and the reflectance, at normal incidence, hold well below the gap and above the vibrations, and the polarisability is by Clausius and Mossotti's relation. A single permittivity is a mean over directions, and the single index and the reflectance follow from the mean electronic permittivity. The principal indices are listed lowest first, and the birefringence is their spread.", "Tensors have x along a and y in the plane of a and b, and a Born tensor is that of the atom at its site's listed position, with a row for each direction of the field. An element's sites are numbered in the structure's order.", "The remaining notes are on the crystal's structure and ground state.", "r²SCAN+U can choose the wrong magnetic order, or give one to a crystal that really has none."], "caution": "Some of these results are doubtful; see the notes after them.", "values": {"electronic_permittivity": 5.46, "refractive_index": 2.34, "principal_refractive_indices": [2.315, 2.315, 2.381], "birefringence": 0.066, "reflectance_below_the_gap": 0.161, "electronic_polarisability_Å3_per_formula_unit": 12.1, "electronic_permittivity_tensor": [[5.36, 0, 0], [0, 5.36, 0], [0, 0, 5.67]], "born_charges_e": [{"site": "Ga", "mean": 3.58, "tensor": [[3.5, -0.25, 0], [-0.25, 3.5, 0], [0, 0, 3.73]]}, {"site": "Cr", "mean": 5.39, "tensor": [[5.29, -1.29, 0], [-1.29, 5.29, 0], [0, 0, 5.59]]}, {"site": "As", "mean": 5.69, "tensor": [[5.74, -0.52, 0], [-0.52, 5.74, 0], [0, 0, 5.59]]}, {"site": "O1", "mean": -2.24, "tensor": [[-1.86, -0.46, -0.19], [-0.46, -1.86, -0.19], [-0.38, -0.38, -3.0]]}, {"site": "O2", "mean": -2.59, "tensor": [[-2.95, -1.62, -0.28], [-1.62, -2.95, -0.28], [-0.17, -0.17, -1.87]]}, {"site": "O3", "mean": -2.5, "tensor": [[-2.46, -1.06, 0.62], [-1.06, -2.46, 0.62], [0.59, 0.59, -2.58]]}]}, "structure": {"cell": {"a": 4.417, "c": 8.721}, "sites": [["Ga", "2a", 0, 0, 0], ["Cr", "2a", 0, 0, 0.3307], ["As", "2a", 0, 0, 0.6647], ["O", "4c", 0.1882, 0.1882, 0.5043], ["O", "4c", 0.1957, 0.1957, 0.8239], ["O", "4c", 0.206, 0.206, 0.1684]], "relaxed_in": "r²SCAN+U (U = 1 eV on Cr)", "starting_structure": "a calculated one from the Alexandria database"}, "ground_state": {"method": "r²SCAN+U", "program": "dft", "energy_above_hull_meV_per_atom": 36, "magnetic_order": "ferromagnetic"}, "notes_on_the_results": {"notes": ["Where the gap without exact exchange is narrow or closed, as it is here, HSE06's electronic permittivity can be far off.", "The structure's stability wasn't tested in HSE06. In r²SCAN+U a vibration at Γ is imaginary, at 110i cm⁻¹.", "The remaining notes are on the crystal's structure and ground state.", "In our tests on oxides of tetravalent or pentavalent Cr, so narrow a gap in r²SCAN with a U was typically a quarter of HSE06's. So it may be several times too narrow, though the only one that we could set against measurement was too wide."]}, "run_times": {"this_property": ["HSE06 single point (18 atoms, 75 k-points, spin-polarised): 2.1 min on 16 vCPUs (AMD EPYC).", "HSE06 DFPT permittivity and Born charges with their ground state (18 atoms, 75 k-points, further k-points of its own for the field's response, spin-polarised): 3.8 min on 32 vCPUs (AMD EPYC).", "Together these used 2.6 vCPU-hours."]}}